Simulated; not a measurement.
{"formula": "Ba3Pd2Ga2", "space_group": "Immm", "property": "electric field gradients and quadrupole couplings", "method": {"name": "r²SCAN", "program": "our DFT code", "known_error": "In our tests on 74 crystals, 83 quadrupole couplings of various elements lay typically 10% from the measured ones, and within 25% four times in five, though small ones can be far off."}, "notes": ["The gradients are for atoms at rest. Vzz is the tensor's principal value of largest size. A coupling is the size of eQVzz/h, for the isotope's tabulated quadrupole moment Q (Stone, IAEA, INDC(NDS)-0833, 2021). A site's number counts its element's sites in the structure's order.", "The gradient at Pd is what is left of large parts that cancel. In our repeats of gradients over 0.3 × 10²¹ V/m² that passed our other checks, our DFT code's and VASP's sizes differed by over a quarter at 3 of 36 sites of Pd and 12 of 55 of Pt."], "caution": "Some of these results are doubtful; see the notes after them.", "structure": {"cell": {"a": 4.607, "b": 4.994, "c": 18.27}, "sites": [["Ba", "2a", 0, 0, 0], ["Ba", "4j", 0.5, 0, 0.189], ["Pd", "4j", 0.5, 0, 0.3676], ["Ga", "4i", 0, 0, 0.4311]], "relaxed_in": "r²SCAN", "starting_structure": "a calculated one from the Alexandria database"}, "values": {"sites": {"Ba1": {"Vzz_1e21_V_per_m2": 10.7, "asymmetry": 0.84, "isotope": "137Ba", "quadrupole_coupling_size_MHz": 61.2, "highest_NQR_line_MHz": 34.0}, "Ba2": {"Vzz_1e21_V_per_m2": -7.57, "asymmetry": 0.55, "isotope": "137Ba", "quadrupole_coupling_size_MHz": 43.2, "highest_NQR_line_MHz": 22.7}, "Pd": {"Vzz_1e21_V_per_m2": -11.3, "asymmetry": 0.02, "isotope": "105Pd", "quadrupole_coupling_size_MHz": 180, "highest_NQR_line_MHz": 53.9}, "Ga": {"Vzz_1e21_V_per_m2": 3.31, "asymmetry": 0.64, "Vzz_axis": "along b", "isotope": "69Ga", "quadrupole_coupling_size_MHz": 13.7, "highest_NQR_line_MHz": 7.28}}}, "ground_state": {"method": "r²SCAN", "program": "our DFT code", "energy_above_hull_meV_per_atom": 48, "magnetic_order": "none"}, "repeats": [{"of": "a calculation of field gradients", "report": ["Electric field gradients at Ga, by VASP in r²SCAN, for the crystal at rest. Vzz is the tensor's principal value of largest size, in 10²¹ V/m², and η its asymmetry. C_Q is the size of eQVzz/h, for ⁶⁹Ga, which has spin 3/2 and Q = +171 mb. Every atom is held where it was in our DFT code's calculation of the field gradients.", "Ga: Vzz = +3.07 along b and η = 0.67, so ⁶⁹Ga has C_Q = 12.7 MHz and its NQR line at 6.82 MHz.", "Vzz at other sites: Ba1 +10.4 (with η = 0.84, so of unsure sign), Ba2 −7.45, Pd −11.7.", "In our tests in r²SCAN, gradients of over 10²¹ V/m² differed between the two codes by 2.5% in the median, and by 14% or more at one site in ten.", "The number of sites follows from the structure, which the repeat holds, so it isn't checked."]}], "notes_on_the_results": {"notes": ["By Löwdin's projections, Ga's p orbital along the axis of Vzz holds 0.73 electrons, and the two across it 0.75 each on average. These counts move charge from anions to cations, so they compare only between sites with like neighbours, and to about 0.03 electron. In our tests an imbalance of under 0.2 electron followed the gradient poorly.", "At Ba1, Ba2 and Pd, a coarser mesh of k-points may change the gradient by up to a quarter, or by 0.04 × 10²¹ V/m² where it is small.", "Where the asymmetry is near 1, Vzz's sign and axis say little."]}, "run_times": {"this_property": ["Our DFT code, r²SCAN single point with electric field gradients, 2 runs (7 atoms): 12 s (1,125 k-points) and 17 s (1,944 k-points) on 16 vCPUs (AMD EPYC).", "Our DFT code, r²SCAN single point (7 atoms, 480 k-points): 27 s on 4 vCPUs (AMD EPYC).", "Together these used 9.5 vCPU-minutes."]}}